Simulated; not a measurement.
{"formula": "CrF2", "space_group": "P2_1/c", "property": "relaxed structure and ground state", "method": {"name": "PBEsol", "program": "dft", "in_general": "The crystal is relaxed with density functional theory in a plane-wave PAW code, using PBEsol, a GGA functional, with spin. DFT starts from a learned potential's guess (PET-MAD or PET-OMat) where that lies near the starting structure, and from the starting structure too where the guess goes far. A few collinear magnetic orders are tried wherever a moment survives, and the relaxation keeps the starting symmetry unless such an order lowers it. All this is at 0 K, for perfectly ordered crystals, without zero-point energy, spin–orbit coupling, a Hubbard U or long-range dispersion forces."}, "caution": "Some of these results are doubtful; see the notes after them.", "structure": {"cell": {"a": 3.636, "b": 4.585, "c": 5.436, "beta": 120.57}, "sites": [["Cr", "2a", 0, 0, 0], ["F", "4e", 0.2404, 0.1999, 0.7949]], "relaxed_in": "PBEsol", "starting_structure": "a measured one from the Crystallography Open Database", "before_relaxation": {"space_group": "P2_1/c", "cell": {"a": 3.505, "b": 4.718, "c": 5.561, "beta": 122.27}, "sites": [["Cr", "2a", 0, 0, 0], ["F", "4e", 0.253, 0.203, 0.797]]}}, "values": {"volume_Å3_per_atom": 13.0, "density_g_per_cm3": 3.83, "formation_energy_eV_per_atom": -2.115, "band_gap_eV": 1.26, "least_direct_gap_eV": 1.38, "magnetic_order": "antiferromagnetic", "net_spin_moment_μB_per_formula_unit": 0.0, "largest_atomic_spin_moment_μB": 2.95}, "measured": ["Measured at an unlisted temperature: a = 3.505 Å, b = 4.718 Å, c = 5.561 Å and β = 122.27° (Wyckoff, Crystal Structures, volume 1, 1963; COD 9009095). The relaxed volume is 0.3% larger. In the measured cell, the relaxed fractional coordinates put every atom within 0.05 Å of its measured place."], "notes_on_the_results": {"notes": ["Relaxed CrF₂: space group P2_1/c, 6 atoms in the primitive cell, 13.00 Å³ per atom, 3.83 g/cm³", "Neighbours: Cr has 6 F (2 at 1.95, 2 at 1.96 and 2 at 2.57 Å). F has 3 Cr (1 at 1.95, 1 at 1.96 and 1 at 2.57 Å, the nearest two 131° apart). The shortest Cr–Cr distance is 3.56 Å.", "The strongest bonds, judged by their lengths, form layers, but the longer bonds between those, of which the shortest is Cr–F at 2.57 Å, add up to enough for the network to count as three-dimensional. They wouldn't if all were about 0.1 Å longer, so calling it three-dimensional says little about how firmly the layers hold.", "Formation energy: −2.115 eV per atom, from bcc Cr (space group Im-3m) and F₂ molecules.", "Magnetism: antiferromagnetic, with no net moment. Spins are opposed in all of the Cr–Cr pairs at 3.56 Å and in none at 3.64 Å. The spins form alternating (001) layers, 2.3 Å apart. The moments within atomic spheres, whose radii are about 0.4 of each atom's shortest bond and so grow with it, are Cr ±2.95 μB.", "This is the lowest state found from 13 collinear starts. On the structure relaxed from parallel spins, rougher runs with fewer k-points give the states these energies in meV per Cr, by the share of Cr–Cr pairs that are opposed: 1/3 at 3.58 Å, all at 4.63 Å and all at 4.78 Å, −1.1; 1/3 at 3.58 Å, half at 4.63 Å and all at 4.78 Å, −0.8; this order (2/3 at 3.58 Å, none at 4.63 Å and none at 4.78 Å), −0.7; 1/3 at 3.58 Å, none at 4.63 Å and all at 4.78 Å, −0.6; parallel, 0; all at 3.58 Å, none at 4.63 Å and all at 4.78 Å, +5.5. With each relaxed and with the full k-points, this state lies 3.7 meV per Cr below parallel spins. The order that is lowest in the list has no final run to set against this one, so the pattern of the opposed spins is in doubt. The list leaves out further states, from −0.6 up.", "Band gap (PBEsol): 1.26 eV, indirect, from the zone-boundary point k = (0, 0, 0.5) to a point near k = (0.13, 0.41, −0.51). The least direct gap is 1.38 eV, at a point near k = (0.11, 0.36, −0.44). Here k is in the reciprocal axes of the conventional cell."], "on_the_method": {"caveats": ["The order that is lowest in the list has no final run to set against this one, so the pattern of the opposed spins is in doubt."]}}, "run_times": {"this_calculation": ["PBEsol single point, 17 runs (spin-polarised): from 5 s (6 atoms, 112 k-points) to 23 s (12 atoms, 80 k-points, light settings) on 4 vCPUs, summing to 2.5 min.", "PBEsol single point, 2 runs (24 atoms, 40 k-points, spin-polarised, light settings): 5 to 7 s each on 16 vCPUs.", "PBEsol relaxation, 2 runs (6 atoms, spin-polarised): 11 s (120 k-points, 8 steps) and 17 s (210 k-points, 10 steps) on 4 vCPUs (AMD EPYC).", "PBEsol relaxation, 2 runs (6 atoms, spin-polarised, 2 steps): 5 s (480 k-points) and 7 s (490 k-points) on 16 vCPUs (AMD EPYC).", "PBEsol single point with band energies, 2 runs (6 atoms, 490 k-points, spin-polarised): 5 s (bands at 104 k-points) and 6 s (bands at 382 k-points) on 16 vCPUs (AMD EPYC).", "PBEsol single point with band energies (6 atoms, 490 k-points, bands at 45 k-points, spin-polarised): 11 s on 4 vCPUs (AMD EPYC).", "Together these used 22 vCPU-minutes."]}}